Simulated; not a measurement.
{"conductor": "Ir (fcc)", "boundary": "Σ9 (221)[1-10] symmetric tilt boundary", "disorientation_deg": 38.9, "guest": "Ta", "series": ["The resistance that guests add to the Σ9 (221)[1-10] symmetric tilt boundary of Ir (fcc)", "The resistance that Ta adds to conductors' grain boundaries"], "method": "Landauer transmission at zero bias between two semi-infinite perfect crystals, from plane-wave PAW DFT in our DFT code, in r²SCAN, PBEsol, LAK (the meta-GGA of Lebeda, Aschebrock and Kümmel) and PBEsol+SOC (with spin–orbit coupling), all on one structure. The junction's potential comes from a slab of 76 atoms, with about 15 Å or more of each crystal, k-points that span 38 Å or more, a Gaussian smearing of 0.1 eV and no search for lower electronic states. Each crystal's potential comes from a bulk run of its own. The plane waves fade out smoothly around 570 eV in r²SCAN, 330 eV in PBEsol, 570 eV in LAK and 330 eV in PBEsol+SOC. The conductance per area, G, is averaged over the electrons' energies at 300 K, with the atoms at rest, and is summed over 773 inequivalent k-points in r²SCAN, which the program refined. With G₁ and G₂ the perfect crystals' ballistic conductances, the specific resistance is 1/G − (1/G₁ + 1/G₂)/2, a formula that takes the arriving electrons' directions to be randomised. 1 fΩ m² is 10⁻¹⁵ Ω m². Those sizes and methods are of the cell with 4.51 guests per nm². The clean boundary has the same cutoffs, in its own repeat.", "structure_found_by": "The clean boundary is flat, ordered and at 0 K. 1,811 trials on interatomic potentials, ranked by the learned potential PET-MAD, proposed its forms. r²SCAN relaxed the best in a periodic bicrystal, whose boundaries are about 12 Å apart, and this is the lowest that ended soundly, or the simplest that ties with it. It was then set between two perfect crystals at r²SCAN's lattice, which were held at the offset of that bicrystal's grains, and r²SCAN relaxed the 20 Å between them again, in a slab with about 7 Å or more of each. At 1.13 guests per nm², a learned potential proposed the guest's sites, r²SCAN relaxed 6 of them, and the lowest sound one was taken. Each denser cell starts from that site in a smaller repeat, with no new search, so it needn't be the lowest form at its coverage, and whether it would form wasn't calculated. Every cell was relaxed as a bicrystal with guests at one of its two boundaries, whose grains could part and slide, and then between perfect crystals as the clean one was. The guests are an ordered array, and not a random one. The dilute guest had no moment over 0.1 μB, so no cell has spin.", "tests": "On 15 ordered grain boundaries in 11 conductors, 25 Å of each crystal in the slab changed the resistance by at most 0.5%. Relaxing a region about 10 Å thicker around each of those boundaries changed its resistance by at most 2%. As a second code, SIESTA with TBtrans repeated 200 of our smaller ordered boundaries in PBEsol, on the same structures and by the same formula. Of those, 95 had a guest, and 183 were drawn at random. It gave no result on 2 more. Our DFT code's whole resistance differed from SIESTA's by a median 1.3%, and by at most 20%. In seven null tests, in which the guest was the host's own atom in a shaken supercell, the resistance came within 1.5% of the clean boundary's, and our margin for a real change is twice that. Without the refined run, what the guests add in the main method moved by a median 0.2% of the clean boundary's resistance, and by at most 3%, in 51 cells of 19 cases. A null test at copper's coherent twin was then 3.6% off, so without that run the margin is 7% at a boundary that reflects under a tenth.", "lab_check": "We found no usable measurement of what a known amount of an impurity adds to a boundary's resistance. On elemental metals' clean boundaries this method missed its lab check, as in earlier studies, since real polycrystals resisted up to several times as much.", "the_dilute_site": {"about": "In r²SCAN, PBEsol and RPBE, on r²SCAN's structures, scaled to each method's lattice, at a fixed length and at 0 K. A negative energy favours the boundary over the guest's lowest site in the bulk. In 20 tests, twice the area moved such an energy by about 0.04 eV on average (3 to 6% of the mean size), and by 0.2 eV at most. The lab check above isn't of these energies.", "sort": "in place of Ir", "distance_from_the_boundary's_plane_A": 3.59, "segregation_energy_eV": {"r²SCAN": -0.27, "PBEsol": -0.26, "RPBE": -0.24}}, "by_coverage": [{"guests_per_nm2": 1.13, "guests'_spacing_along_their_rows_and_between_those_A": [9.8, 9.0], "doubts": ["Some of these results are doubtful; see the notes after them."], "results": {"r²SCAN": {"specific_resistance_fOhm_m2": 0.696, "conductance_per_fOhm_m2": 0.8285, "perfect_crystal's_ballistic_conductance_per_fOhm_m2": 1.96, "percent_of_channels_reflected": 57.7, "program's_estimate_of_the_k_sum's_error_in_the_conductance_percent": 0.9}, "PBEsol": {"specific_resistance_fOhm_m2": 0.669, "conductance_per_fOhm_m2": 0.8514, "perfect_crystal's_ballistic_conductance_per_fOhm_m2": 1.98, "percent_of_channels_reflected": 56.9, "program's_estimate_of_the_k_sum's_error_in_the_conductance_percent": 0.9}, "LAK": {"specific_resistance_fOhm_m2": 0.741, "conductance_per_fOhm_m2": 0.793, "perfect_crystal's_ballistic_conductance_per_fOhm_m2": 1.92, "percent_of_channels_reflected": 58.8, "program's_estimate_of_the_k_sum's_error_in_the_conductance_percent": 0.9}, "PBEsol+SOC": {"specific_resistance_fOhm_m2": 0.734, "conductance_per_fOhm_m2": 0.7889, "perfect_crystal's_ballistic_conductance_per_fOhm_m2": 1.87, "percent_of_channels_reflected": 57.9, "program's_estimate_of_the_k_sum's_error_in_the_conductance_percent": 1.0}}, "clean_boundary's_specific_resistance_fOhm_m2": {"r²SCAN": 0.634, "PBEsol": 0.61, "LAK": 0.674, "PBEsol+SOC": 0.672}, "added_resistance_fOhm_m2": {"r²SCAN": 0.062, "PBEsol": 0.058, "LAK": 0.067, "PBEsol+SOC": 0.062}, "added_as_percent_of_the_clean": {"r²SCAN": 10, "PBEsol": 10, "LAK": 10, "PBEsol+SOC": 9}, "agreement": "All 4 methods with a value have it raise the resistance, by 9% to 10%.", "in_r²SCAN": {"guest's_neighbours_within_1.25_times_its_shortest_bonds_A": {"Ir": [2.66, 2.7, 2.7, 2.72, 2.72, 2.73, 2.73, 2.73, 2.73, 2.78, 2.78, 2.78]}, "widening_over_the_clean_boundary_A": 0.01, "grains'_slide_from_the_start_A": 0.02, "largest_change_in_a_distance_under_3.5_A_from_the_start_A": 0.02, "guest's_Bader_charge_e": 1.79}, "notes_on_the_results": {"doubts": ["In r²SCAN and PBEsol and LAK and PBEsol+SOC this cell or the clean one lacks the second, refined self-consistent run, so their difference is less sure."]}}, {"guests_per_nm2": 2.25, "guests'_spacing_along_their_rows_and_between_those_A": [5.4, 8.2], "doubts": ["Some of these results are doubtful; see the notes after them."], "results": {"r²SCAN": {"specific_resistance_fOhm_m2": 0.776, "conductance_per_fOhm_m2": 0.7769, "perfect_crystal's_ballistic_conductance_per_fOhm_m2": 1.96, "percent_of_channels_reflected": 60.3, "program's_estimate_of_the_k_sum's_error_in_the_conductance_percent": 0.9}, "PBEsol": {"specific_resistance_fOhm_m2": 0.745, "conductance_per_fOhm_m2": 0.7997, "perfect_crystal's_ballistic_conductance_per_fOhm_m2": 1.98, "percent_of_channels_reflected": 59.6, "program's_estimate_of_the_k_sum's_error_in_the_conductance_percent": 0.8}, "LAK": {"specific_resistance_fOhm_m2": 0.828, "conductance_per_fOhm_m2": 0.7425, "perfect_crystal's_ballistic_conductance_per_fOhm_m2": 1.93, "percent_of_channels_reflected": 61.5, "program's_estimate_of_the_k_sum's_error_in_the_conductance_percent": 0.9}, "PBEsol+SOC": {"specific_resistance_fOhm_m2": 0.796, "conductance_per_fOhm_m2": 0.7517, "perfect_crystal's_ballistic_conductance_per_fOhm_m2": 1.87, "percent_of_channels_reflected": 59.8, "program's_estimate_of_the_k_sum's_error_in_the_conductance_percent": 0.8}}, "clean_boundary's_specific_resistance_fOhm_m2": {"r²SCAN": 0.634, "PBEsol": 0.61, "LAK": 0.674, "PBEsol+SOC": 0.672}, "added_resistance_fOhm_m2": {"r²SCAN": 0.142, "PBEsol": 0.135, "LAK": 0.153, "PBEsol+SOC": 0.124}, "added_as_percent_of_the_clean": {"r²SCAN": 22, "PBEsol": 22, "LAK": 23, "PBEsol+SOC": 19}, "agreement": "All 4 methods with a value have it raise the resistance, by 19% to 23%.", "in_r²SCAN": {"guest's_neighbours_within_1.25_times_its_shortest_bonds_A": {"Ir": [2.66, 2.71, 2.71, 2.72, 2.72, 2.73, 2.73, 2.73, 2.73, 2.78, 2.78, 2.78]}, "widening_over_the_clean_boundary_A": 0.02, "grains'_slide_from_the_start_A": 0.06, "largest_change_in_a_distance_under_3.5_A_from_the_start_A": 0.06, "guest's_Bader_charge_e": 1.8}, "notes_on_the_results": {"doubts": ["In r²SCAN and PBEsol and LAK and PBEsol+SOC this cell or the clean one lacks the second, refined self-consistent run, so their difference is less sure."]}}, {"guests_per_nm2": 4.51, "guests'_spacing_along_their_rows_and_between_those_A": [2.7, 8.2], "doubts": ["Some of these results are doubtful; see the notes after them."], "results": {"r²SCAN": {"specific_resistance_fOhm_m2": 0.922, "conductance_per_fOhm_m2": 0.6974, "perfect_crystal's_ballistic_conductance_per_fOhm_m2": 1.95, "percent_of_channels_reflected": 64.3, "program's_estimate_of_the_k_sum's_error_in_the_conductance_percent": 0.8}, "PBEsol": {"specific_resistance_fOhm_m2": 0.888, "conductance_per_fOhm_m2": 0.7172, "perfect_crystal's_ballistic_conductance_per_fOhm_m2": 1.97, "percent_of_channels_reflected": 63.7, "program's_estimate_of_the_k_sum's_error_in_the_conductance_percent": 0.8}, "LAK": {"specific_resistance_fOhm_m2": 0.982, "conductance_per_fOhm_m2": 0.6661, "perfect_crystal's_ballistic_conductance_per_fOhm_m2": 1.92, "percent_of_channels_reflected": 65.4, "program's_estimate_of_the_k_sum's_error_in_the_conductance_percent": 0.9}, "PBEsol+SOC": {"specific_resistance_fOhm_m2": 0.95, "conductance_per_fOhm_m2": 0.6738, "perfect_crystal's_ballistic_conductance_per_fOhm_m2": 1.87, "percent_of_channels_reflected": 64.0, "program's_estimate_of_the_k_sum's_error_in_the_conductance_percent": 0.9}}, "clean_boundary's_specific_resistance_fOhm_m2": {"r²SCAN": 0.634, "PBEsol": 0.61, "LAK": 0.674, "PBEsol+SOC": 0.672}, "added_resistance_fOhm_m2": {"r²SCAN": 0.288, "PBEsol": 0.277, "LAK": 0.307, "PBEsol+SOC": 0.278}, "added_as_percent_of_the_clean": {"r²SCAN": 45, "PBEsol": 45, "LAK": 46, "PBEsol+SOC": 41}, "agreement": "All 4 methods with a value have it raise the resistance, by 41% to 46%.", "in_r²SCAN": {"guest's_neighbours_within_1.25_times_its_shortest_bonds_A": {"Ir": [2.68, 2.72, 2.72, 2.73, 2.73, 2.75, 2.75, 2.77, 2.77, 2.79], "Ta": [2.72, 2.72]}, "widening_over_the_clean_boundary_A": 0.06, "grains'_slide_from_the_start_A": 0.1, "largest_change_in_a_distance_under_3.5_A_from_the_start_A": 0.05, "guest's_Bader_charge_e": 1.54}, "notes_on_the_results": {"doubts": ["In r²SCAN and PBEsol and LAK and PBEsol+SOC this cell or the clean one lacks the second, refined self-consistent run, so their difference is less sure."]}}], "the_boundary": {"about": "In r²SCAN, for the clean boundary in the periodic bicrystal. A bond joins atoms within 3.28 Å. An atom is disturbed if its neighbours lie, as a root mean square, over a tenth of the shortest bond from their places in either grain.", "lattice_constants_A": [3.845, 3.845, 3.845], "energy_J_m2": 1.286, "excess_volume_A3_per_A2": 0.3, "repeat's_area_A2": 22.2, "the_boundary's_plane_is": "a glide plane", "disturbed_atoms_per_nm2": 36.1, "net_bonds_missing_per_nm2": 27.1, "shortest_distances_A": {"bicrystal": {"Ir–Ir": 2.56}, "bulk": {"Ir–Ir": 2.72}}}, "structure_at_4.51_guests_per_nm2": {"guest's_place_among_the_atoms_between_counted_from_0": 9, "repeat_in_the_plane_A": [[2.7188, 0.0, 0.0], [0.0, 8.1564, 0.0]], "lower_crystal": {"fills_the_heights_below_A": 2.72, "vectors_A": [[-2.7188, 0.0, 0.0], [0.0, -8.1564, 0.0], [1.3594, 2.2657, 0.6408]], "atoms_A": [["Ir", 0.679, 2.014, 6.245]]}, "atoms_between_A": [["Ir", 2.038, 6.994, 3.04], ["Ir", 0.679, 1.112, 3.668], ["Ir", 2.038, 3.384, 4.331], ["Ir", 0.679, 5.668, 4.947], ["Ir", 2.038, 7.916, 5.616], ["Ir", 0.679, 2.033, 6.263], ["Ir", 2.038, 4.271, 6.918], ["Ir", 0.679, 6.513, 7.52], ["Ir", 2.038, 0.674, 8.185], ["Ta", 0.679, 2.909, 8.912], ["Ir", 2.038, 5.219, 9.442], ["Ir", 0.679, 7.502, 10.105], ["Ir", 2.038, 1.487, 10.837], ["Ir", 0.679, 3.918, 11.392], ["Ir", 2.038, 6.111, 11.976], ["Ir", 0.679, 2.063, 13.092], ["Ir", 2.039, 8.032, 13.693], ["Ir", 0.679, 5.709, 14.259], ["Ir", 2.039, 3.486, 14.938], ["Ir", 0.679, 1.212, 15.586], ["Ir", 2.039, 7.102, 16.222], ["Ir", 0.679, 4.847, 16.841], ["Ir", 2.039, 2.58, 17.493], ["Ir", 0.679, 0.3, 18.139], ["Ir", 2.039, 6.204, 18.768], ["Ir", 0.679, 3.941, 19.419], ["Ir", 2.039, 1.673, 20.038], ["Ir", 0.679, 7.558, 20.701], ["Ir", 2.039, 5.292, 21.337], ["Ir", 0.679, 3.019, 21.978]], "upper_crystal": {"fills_the_heights_above_A": 22.295, "vectors_A": [[2.7188, 0.0, 0.0], [0.0, 8.1564, 0.0], [-1.3594, -2.2657, 0.6408]], "atoms_A": [["Ir", 2.039, 6.196, 18.77]]}}, "run_times": ["r²SCAN relaxation between two leads, in our DFT code (52 atoms): 10 s on one H200.", "r²SCAN relaxation of a bicrystal and its third vector, in our DFT code, 4 runs (76 to 152 atoms): 44 to 232 s each on 32 vCPUs (AMD EPYC, AMD EPYC 9755).", "r²SCAN relaxation between two leads, in our DFT code, 2 runs (104 to 208 atoms): 334 to 803 s each on 32 vCPUs (Intel Xeon).", "r²SCAN transmission in our DFT code, 2 runs (76 to 304 atoms): 50 to 573 s each on one H100.", "PBEsol transmission in our DFT code (304 atoms): 507 s on one H100.", "LAK transmission in our DFT code, 2 runs (76 to 304 atoms): 53 to 513 s each on one H100.", "PBEsol+SOC transmission in our DFT code, 4 runs (76 to 304 atoms): 120 to 2,586 s each on one H100.", "PBEsol transmission in our DFT code, 3 runs (76 to 152 atoms): 538 to 2,376 s each on 32 vCPUs (AMD EPYC 9755, Intel Xeon, Intel Xeon 6975P-C).", "r²SCAN transmission in our DFT code, 2 runs (76 to 152 atoms): 1,119 to 3,379 s each on 32 vCPUs (Intel Xeon).", "LAK transmission in our DFT code, 2 runs (76 to 152 atoms): 1,039 to 1,986 s each on 32 vCPUs (AMD EPYC).", "r²SCAN relaxation of a bicrystal and its third vector, in our DFT code, 2 runs (38 atoms): 33 to 125 s each on 16 vCPUs (Intel Xeon, Intel Xeon 6975P-C).", "r²SCAN relaxation between two leads, in our DFT code (52 atoms): 14 s on one H100."]}